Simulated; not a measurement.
{"formula": "Sr4GdBiO8", "space_group": "P2/m", "property": "altermagnetism and spin splitting", "method": {"name": "r²SCAN", "program": "dft", "known_error": "Its classing of a given order agreed with a second analysis for all 137 antiferromagnets in our tests, so it is as sure as the calculated order and structure."}, "notes": ["The values leave out spin–orbit coupling.", "The remaining notes are on the crystal's structure and ground state.", "r²SCAN can choose the wrong magnetic order, or give one to a crystal that really has none."], "caution": "The crystal's structure or ground state is in some doubt; see the notes after the results.", "values": {"is_altermagnet": false, "largest_spin_moment_within_a_sphere_μB": 6.84}, "structure": {"cell": {"a": 6.194, "b": 3.524, "c": 10.252, "beta": 90.36}, "sites": [["Sr", "2m", 0.0643, 0, 0.311], ["Sr", "2m", 0.4242, 0, 0.8271], ["Gd", "1b", 0, 0.5, 0], ["Bi", "1h", 0.5, 0.5, 0.5], ["O", "2m", 0.2322, 0, 0.055], ["O", "2m", 0.2868, 0, 0.5443], ["O", "2n", 0.1437, 0.5, 0.795], ["O", "2n", 0.3696, 0.5, 0.3167]], "relaxed_in": "r²SCAN", "starting_structure": "a calculated one, made by putting other elements into a structure from the Materials Project or the Crystallography Open Database and relaxing it with the learned potential PET-OMat"}, "ground_state": {"method": "r²SCAN", "program": "dft", "energy_above_hull_meV_per_atom": 47, "magnetic_order": "antiferromagnetic"}, "notes_on_the_results": {"notes": ["In the calculated order, spins are opposed in all of the Gd–Gd pairs at 3.52 Å. The real crystal's pattern can be another.", "It isn't an altermagnet, since a translation takes one spin's atoms to the other's, which makes the two spins' bands the same at every k-point. None of the orders that were searched is one.", "The remaining notes are on the crystal's structure and ground state.", "In r²SCAN, a gap as narrow as this crystal's is often half the real one, or less."]}}